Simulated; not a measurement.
{"formula": "ScNiGe3", "space_group": "Cmmm", "property": "Bader charges", "method": {"name": "r²SCAN, with Bader's analysis of the density", "program": "our DFT code", "known_error": "In our tests on over 100 crystals, our DFT code's and VASP's mean charges of an element differed by 0.01 e in the median, and by about 0.3 e at most, in perchlorates, where our DFT code's match a calculation with all the electrons."}, "notes": ["Sites are numbered by element in the order of the structure's list, and are given only where an element's atoms differ by 0.05 e or more.", "A Bader charge is not an oxidation state: in a salt it's usually smaller, and in an alloy it also counts how the atoms share the space.", "Our own script averages the atoms' charges, and gives any maximum of the density on a bond between two like atoms of a non-metal or metalloid to those atoms.", "Electrons between the atoms, as in an electride, count as an atom's unless the density has a maximum there."], "structure": {"cell": {"a": 3.998, "b": 21.199, "c": 3.964}, "sites": [["Sc", "4i", 0, 0.1688, 0], ["Ni", "4j", 0, 0.3879, 0.5], ["Ge", "4i", 0, 0.442, 0], ["Ge", "4j", 0, 0.0584, 0.5], ["Ge", "4j", 0, 0.2828, 0.5]], "relaxed_in": "r²SCAN", "starting_structure": "a calculated one from the Open Quantum Materials Database"}, "values": {"mean_charges_e": {"Sc": 1.58, "Ni": -0.6, "Ge": -0.33}, "charges_of_unlike_sites_e": {"Ge1": -0.07, "Ge2": -0.09, "Ge3": -0.82}, "mean_basin_volumes_Å3": {"Sc": 12.1, "Ni": 14.2, "Ge": 19.3}}, "ground_state": {"method": "r²SCAN", "program": "our DFT code", "energy_above_hull_meV_per_atom": 39, "magnetic_order": "none"}, "run_times": {"this_property": ["Our DFT code, r²SCAN single point with Bader charges (10 atoms, 560 k-points): 52 s on 4 vCPUs (AMD EPYC)."]}}